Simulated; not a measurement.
{"formula": "VO2F", "space_group": "P1", "property": "orbital make-up of the electronic states", "method": {"name": "r²SCAN, with Löwdin's projections of the states", "program": "our DFT code", "known_error": "In our tests on 61 crystals, our DFT code and VASP agreed within 0.05 eV on a centre and 1 point on a share nine times in ten, but another choice of orbitals often changes a share by 10 to 60% of itself, and typically moves a centre by 0.1 eV, or by 0.3 for an early metal's d and 0.7 for a metal's p."}, "notes": ["Our DFT code projects the states on free atoms' orbitals, made orthogonal by Löwdin's method, and our own script averages over energy, so counts and shares are approximate.", "A shell's centre is the mean energy of the middle 80% of its filled states, over all its element's atoms, and its marks are the means around their 10% and 90% points. Its count includes its share of the bonds, so a formally empty shell has one too.", "What a shell has below the lowest energy that is counted, as in the 2s bands of N, O and F, is left out, so its count can be short.", "Energies are from the valence-band top, and states are counted down to −12 eV. A shell may have gaps between its marks, so its centre is a mean and needn't be a level. Weight in a distant band can pull a mark far out, and the centre too.", "The shares of the highest filled and the lowest empty state are means over any states that are degenerate with them. Those within 0.3 eV can differ, since a flatter band nearby can outweigh that state.", "The rest of the states lies in shells that aren't named, such as most elements' outer s, or in no orbital, as between the atoms. Most metals' empty p shells aren't projected on, so their neighbours' counts and shares take in part of that weight.", "The remaining notes are on the crystal's structure and ground state.", "The gap in r²SCAN is typically 20 to 30% too narrow, by our tests."], "values": {"filled_shells": {"V 3d": {"electrons_per_atom": 2.8, "centre_eV": -3.68, "lower_mark_eV": -5.5, "upper_mark_eV": -1.7}, "O 2p": {"electrons_per_atom": 4.6, "centre_eV": -2.54, "lower_mark_eV": -4.8, "upper_mark_eV": -0.8}, "F 2p": {"electrons_per_atom": 5.5, "centre_eV": -4.23, "lower_mark_eV": -5.9, "upper_mark_eV": -2.1}}, "shares_within_0.3_eV_of_the_valence_band_top_percent": {"O 2p": 96, "V 3d": 2, "F 2p": 1, "the rest": 1}, "shares_within_0.3_eV_of_the_conduction_band_bottom_percent": {"V 3d": 81, "O 2p": 12, "F 2p": 5, "the rest": 2}, "shares_of_the_highest_filled_state_percent": {"O 2p": 96, "V 3d": 2, "F 2p": 1, "the rest": 1}, "shares_of_the_lowest_empty_state_percent": {"V 3d": 81, "O 2p": 13, "F 2p": 4, "the rest": 1}}, "structure": {"cell": {"a": 5.029, "b": 5.269, "c": 12.708, "alpha": 92.5, "beta": 88.25, "gamma": 119.33}, "sites": [["V", "1a", 0, 0, 0], ["V", "1a", 0.0458, 0.0121, 0.4985], ["V", "1a", 0.3524, 0.6684, 0.1659], ["V", "1a", 0.4066, 0.7288, 0.6725], ["V", "1a", 0.6704, 0.3415, 0.3348], ["V", "1a", 0.6945, 0.3294, 0.834], ["O", "1a", 0.0771, 0.5718, 0.2539], ["O", "1a", 0.1576, 0.9059, 0.088], ["O", "1a", 0.2176, 0.8434, 0.5336], ["O", "1a", 0.3037, 0.1867, 0.3712], ["O", "1a", 0.4319, 0.2441, 0.924], ["O", "1a", 0.4629, 0.0436, 0.7319], ["O", "1a", 0.5263, 0.5895, 0.7561], ["O", "1a", 0.5437, 0.5158, 0.2025], ["O", "1a", 0.6397, 0.8465, 0.0363], ["O", "1a", 0.7486, 0.8978, 0.5847], ["O", "1a", 0.8211, 0.2458, 0.4228], ["O", "1a", 0.9029, 0.1921, 0.8717], ["F", "1a", 0.1054, 0.3781, 0.0631], ["F", "1a", 0.2878, 0.3705, 0.5626], ["F", "1a", 0.6168, 0.0483, 0.2291], ["F", "1a", 0.7801, 0.7201, 0.3939], ["F", "1a", 0.9668, 0.7223, 0.8925], ["F", "1a", 0.9911, 0.5138, 0.6994]], "relaxed_in": "r²SCAN", "starting_structure": "a calculated one from the Materials Project"}, "ground_state": {"method": "r²SCAN", "program": "our DFT code", "energy_above_hull_meV_per_atom": 36, "magnetic_order": "none"}, "notes_on_the_results": {"notes": ["The remaining notes are on the crystal's structure and ground state.", "Another structure of this formula, one from the Materials Project in space group Cc, lies 32 meV per atom below the crystal."]}, "run_times": {"this_property": ["Our DFT code, r²SCAN single point with density of states (24 atoms, 108 k-points, 780-point k-mesh for the density of states): 96 s on 16 vCPUs (AMD EPYC)."]}}